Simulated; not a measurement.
{"formula": "GaAl3N4", "space_group": "P-43m", "property": "point defect", "of": {"defect": "Ga vacancy"}, "method": {"name": "HSE06 supercell at one k-point, with the atoms held where r²SCAN left them after a search in PBEsol, and corrected for its size", "program": "VASP 6.6.1, with our DFT code for the band gap and the permittivities, and pydefect 0.10.1 for the correction", "known_error": "This sort of defect wasn't checked systematically, but donors' levels deeper than 0.1 eV were 0.3 eV from measured ones on average, and anion vacancies' 0.5 eV; it binds localised holes less deeply than our study in r²SCAN, by up to 2 eV in the widest gaps."}, "notes": ["The remaining notes are on the crystal's structure and ground state.", "The gap in r²SCAN is typically 20 to 30% too narrow, by our tests."], "caution": "Some of these results are doubtful; see the notes after them.", "structure": {"cell": {"a": 4.401}, "sites": [["Ga", "1a", 0, 0, 0], ["Al", "3c", 0, 0.5, 0.5], ["N", "4e", 0.2555, 0.2555, 0.2555]], "relaxed_in": "r²SCAN", "starting_structure": "a calculated one from the Open Quantum Materials Database"}, "values": {"host_band_gap_eV": 4.63, "stable_charges": null, "transition_levels": [{"charges": "+3/+2", "above_valence_band_eV": null, "below_conduction_band_eV": null}, {"charges": "+2/-2", "above_valence_band_eV": null, "below_conduction_band_eV": null}, {"charges": "-2/-3", "above_valence_band_eV": 3.23, "below_conduction_band_eV": 1.4}]}, "ground_state": {"method": "r²SCAN", "program": "our DFT code", "energy_above_hull_meV_per_atom": 20, "magnetic_order": "none"}, "notes_on_the_results": {"notes": ["Charges from +3 to −3 were calculated, in a supercell of 72 atoms whose images lie 9.8 Å apart. There, at one mean-value k-point, away from Γ, VASP relaxed 32 defect structures with PBEsol, and then, with r²SCAN, the best at each charge that the defect held. A relaxation stops, often at its first step in the second functional, once it is predicted to gain under 4 meV more in the first or 8 meV in the second, and that gain is counted. One that runs out of steps may have up to 50 meV left. The size correction (after Kumagai and Oba) uses a static permittivity of 8.4.", "VASP then ran HSE06 on five of the defect's structures and on the perfect cell, with the atoms held. Those are the states that were stable in r²SCAN or might become so, and the hybrid hasn't tested any other charge. The valence-band top is the perfect cell's highest level, moved by r²SCAN's step from its k-point to the true top, and the gap of 4.6 eV is HSE06's by our DFT code.", "As the Fermi level rises through the gap, the defect's charge seems to go from +3 to +2, then −2, then −3. (+3/+2) isn't settled, and came out 1.42 eV above the valence-band top and 3.21 eV below the conduction-band bottom. (+2/−2) isn't settled: at a charge of +1, a further electron may well be held like the one before it, but this method can't show by how much. The charge of +2 may not be stable at all, since the state at a charge of −1 may lie lower. The charge of −2 may not be stable at all, since the state at a charge of +1 may lie lower. (−2/−3) lies 3.23 eV above the valence-band top and 1.40 eV below the conduction-band bottom.", "Counting from the valence-band top, the study from r²SCAN's energies, in the same gap, has (+3/+2) at 1.42 eV; (+2/−2) unsettled at 1.42 eV; (−2/−3) at 3.54 eV. That study's energy at a charge of −2 isn't plain r²SCAN's, whose self-interaction tends to spread a carrier. The trapped hole's energy is taken from its orbital, as calculated in the same structure without that carrier. Not all of that study's levels are settled.", "At a charge of −3, its 4 nearest N (at first 1.95 Å away) move about 0.15 Å outwards. At a charge of −2, with one unpaired electron and 73% of the atoms' spin on one N, its 4 nearest N (at first 1.95 Å away) move about 0.15 Å outwards. At a charge of +2, with one unpaired electron and 64% of the atoms' spin on four N and three Al, one N atom nearby moves 2.1 Å, into the empty site, and then has 3 N at 1.56 Å. At a charge of +3, one N atom nearby moves 2.1 Å, into the empty site, and then has 3 N at 1.57 Å.", "With self-interaction taken out, the study in r²SCAN traps a hole 3.54 eV from the valence-band top, at a charge of −2. Methods can differ by half an eV or more on such a carrier, even on one structure.", "At a charge of +1 at least one starting structure didn't settle, or rearranged the whole cell, and is left out. At a charge of −1 or above, the vacancy's holes can bond the anions around it in many ways. So further starting structures brought those anions together, or moved one towards the empty site. The most promising new structures, if any, were also relaxed in r²SCAN, and count where it finds them clearly lower. A still lower one isn't ruled out.", "These further numbers aren't settled. By HSE06's own states, at +3, +2, −2 and −3, (+2/−2) lies 1.52 eV above the valence-band top.", "At a charge of +2 and +3 it has in effect become N on Ga's site beside a vacancy of N. No barrier to that change was calculated, so a plain vacancy may persist, with other levels. Only the nearest neighbours are listed, so longer bonds may be left out.", "HSE06 often makes so wide a gap too narrow, by a few tenths of an eV or, in the widest, by over 2 eV, so levels may lie further from one edge or both than is given, and one just inside the true gap may be missed.", "The remaining notes are on the crystal's structure and ground state.", "Another structure of this formula, one from Alexandria in space group Pmn2_1, lies 18 meV per atom below the crystal."]}, "run_times": {"this_property": ["Our DFT code, r²SCAN single point (8 atoms, 5×5×5 k-mesh): 5 s on 4 vCPUs (AMD EPYC).", "Our DFT code, HSE06 single point with band energies (8 atoms, 54 k-points, bands at 1 k-point): 8 s on 16 vCPUs (AMD EPYC).", "Our DFT code, r²SCAN single point with band energies (8 atoms, 256 k-points, bands at 4 k-points): 6 s on 4 vCPUs (AMD EPYC).", "Our DFT code, r²SCAN DFPT Γ-point phonons, permittivity and Born charges with their ground state (8 atoms, 5×5×5 k-mesh, further k-points of its own for the field's response): 20 s on 4 vCPUs (AMD EPYC).", "pydefect, finite-size charge corrections, 44 runs: 2 to 4 s each on 4 vCPUs, summing to 1.8 min.", "Its runs, timed or not, include those on the perfect crystal, and the semilocal search for the defect's structures."]}}